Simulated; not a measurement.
{"formula": "ScRuSi", "space_group": "Pnma", "property": "optical response and colour of a metal", "method": {"name": "r²SCAN", "program": "dft", "known_error": "In our tests on 21 metals, its reflectance near 633 nm missed the measured one by 4 percentage points in the median, but by 19 to 28 in copper, TiN and AuAl₂, and in an earlier test by 38 in VN."}, "notes": ["The spectrum is that of independent particles, without local fields or spin–orbit coupling. The free electrons' damping isn't calculated, but taken as 0.1 eV. The transitions between bands are smeared by 0.1 eV, and their lifetimes, which would smooth peaks and dips, are left out.", "A reflectance is a flat surface's at normal incidence, and the colour is that of its mirror reflection in daylight. They and ε are means over polarisations. The film is free-standing and has that mean ε, and the sunlight is AM1.5G. The sphere is far smaller than the wavelength, and a value for a range is a mean over photon energy.", "The lowest plasmon is taken as the first energy at which ε₁ rises through zero with an ε₂ under 2, or under 5 if that zero is sharp. The strongest peak of energy loss can lie far higher. Over 8 eV ε₁ often grazes zero, so the plasmon can be many eV wide, and another zero could have counted. Its energy hasn't been tested against measurement.", "The remaining notes are on the crystal's structure and ground state.", "A real form can lie above another if it is made at high pressure or temperature. DFT can also misrank two forms, as r²SCAN puts rutile above anatase, and hcp Co above bcc."], "structure": {"cell": {"a": 6.65, "b": 4.157, "c": 6.924}, "sites": [["Sc", "4c", 0.0079, 0.25, 0.1875], ["Ru", "4c", 0.3433, 0.25, 0.9387], ["Si", "4c", 0.2036, 0.25, 0.611]], "relaxed_in": "r²SCAN", "starting_structure": "a calculated one from the Materials Project"}, "values": {"unscreened_plasma_energy_of_free_electrons_eV": 3.21, "least_unscreened_plasma_energy_over_polarisations_eV": 2.26, "polarisation_of_plasmon_and_onset": "along b", "lowest_plasmon_eV": 19.22, "interband_onset_eV": null, "reflectance_percent": {"450 nm": 47, "550 nm": 50, "633 nm": 50, "650 nm": 50}, "permittivity_at_633_nm": {"ε1": 5.8, "ε2": 20}, "interband_ε2": {"0.5 eV": 47, "0.75 eV": 28, "1 eV": 22, "1.25 eV": 25, "1.5 eV": 18, "2 eV": 19, "3 eV": 15, "5 eV": 10}, "colour_CIELAB": {"L*": 76, "a*": -1, "b*": 2, "C*": 2}, "sunlight_absorbed_by_an_opaque_piece_percent": 48, "daylight_through_a_10_nm_film_percent": 23, "width_of_hyperbolic_range_eV": 0.0, "absorption_of_a_small_sphere_in_water_um2_per_um3": {"400 to 700 nm": 13, "700 to 1350 nm": 5.6}, "mean_interband_ε2_from_800_to_2500_nm": 26}, "ground_state": {"method": "r²SCAN", "program": "dft", "energy_above_hull_meV_per_atom": 32, "magnetic_order": "none"}, "notes_on_the_results": {"notes": ["The free electrons' plasma energy is 3.21 eV (2.3 along a, 4.0 along b and 3.2 along c). The plasmon is given for light polarised along b, where the crystal conducts best. That polarisation's ε₁ first rises through zero at 0.98 eV, but with an ε₂ of 19 that is too damped to count as a plasmon. The lowest zero that is sharp, or has little loss, is the plasmon at 19.22 eV.", "For light polarised along b, the ε₂ of the transitions between bands is already over 1 at 0.3 eV, the lowest energy that is looked at, so no onset is given. A clear window, in which it stays under 1 just above the plasmon, is looked for only where the plasmon lies under 5 eV.", "At 633 nm, by axis, ε is 4.9 + 15i along a, 9.8 + 20i along b and 2.7 + 25i along c. Depending on the polarisation, it reflects 44% along a, 49% along b and 56% along c, a contrast of 12 points.", "The absorption of a small sphere of it in water has no strong, clear peak between 0.5 and 5 eV, but rises to 46 μm² per μm³ by 5 eV. The sphere's plasmon needs ε₁ near −3.5 and a small ε₂.", "From 2.34 eV to 3.77 eV, ε₁ is negative for one polarisation and positive for another, and that is the widest of several such stretches. But to count as hyperbolic it has to be larger in size than ε₂ in both, and no such range is 0.05 eV wide. Within that stretch it comes nearest at 2.68 eV, where ε is 6.9 + 14i along a, 3.9 + 15i along b and −4.6 + 16i along c.", "The remaining notes are on the crystal's structure and ground state.", "The crystal lies 32 meV per atom above another structure of this formula, one from the Materials Project in space group P-62m."]}, "run_times": {"this_property": ["r²SCAN single point with independent-particle optics (12 atoms, 320 k-points, 98 empty bands): 22 min on 4 vCPUs (AMD EPYC)."]}}